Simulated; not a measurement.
{"subject": "Segregation of Cl to the coincidence interface of Ir(111) with Ti-terminated TiN(111)", "series": ["Guests at the coincidence interface of Ir(111) with Ti-terminated TiN(111), in which the guest changes", "Cl at the interfaces of Ir (fcc), in which the other material or the faces that meet changes"], "method": "Plane-wave PAW r²SCAN, at a cutoff of 570 eV, with no spin–orbit coupling, zero-point energy or entropy. The periodic cell has 187 sites and one guest for every 1.02 nm² of the interface, 10.9 Å from its images. Its size is fixed, and its second interface, whose atoms are held, is 13.4 Å away across the Ir. The learned potential PET-MAD proposed forms at the interface from 72 starts. r²SCAN relaxed 8 of those forms, mostly the likeliest to be lowest. The perfect crystal, in a cell of 108 sites, was searched likewise. The starts had the guest both on sites and in holes, and an atom that it replaces goes to the perfect crystal. A guest beside a vacancy wasn't tried, and a large one may lie lower there. Nor was it tried on the sites of the TiN or inside that, where it may lie lower. Relaxations ran to 0.015 eV/Å, looser than the program's default, on 4 k-points with a Gaussian smearing of 0.25 eV. Each energy is a single point on 25 k-points, at a smearing of 0.15 eV, with a search for lower electronic states, extrapolated to no smearing. In those the program solves a few k-points and interpolates to the rest, which isn't its default, and the search's trials take a coarser mesh. The other cells' meshes are about as dense. The other methods are such single points on r²SCAN's lowest structures, scaled to their own volume of Ir: PBEsol (480 eV, lengths × 0.9959) and RPBE (480 eV, lengths × 1.011). Neighbours are an element's atoms up to 1.25 times as far as its nearest. A segregation energy is a form's energy less that of the guest's lowest form in the perfect crystal, so a negative one means that the interface binds it. Whether the guest would dissolve or precipitate isn't tested.", "known_errors": "In our tests on 6 cases at interfaces, twice the area moved the lowest segregation energy by 0.04 eV on average (8% of the mean size, and at most 0.11 eV), and the change in the work of separation by 0.07 eV on average (8% of the mean size, and at most 0.18 eV). Harder searches on other potentials found a form over 0.05 eV lower, in the bulk or at the interface, in none of 20 random cases, and on the faces in 4 of 20. None of those tests had a compound wire or SiO2. ", "lab_check": "Too few measurements could be compared to pass or fail our segregation energies at interfaces. Against the only one, a loosely measured enthalpy at Al's interface with Al₂O₃, r²SCAN bound the guest too weakly, by 57% of the measured size.", "clean_interface": {"method": "r²SCAN", "surface_cells_of_wire_and_partner": [16, 13], "angle_between_their_shortest_lattice_vectors_deg": 13.9, "wire_strain_percent": 0, "partner_principal_strains_percent": [0.8, 0.8], "wire_thickness_A": 13.4, "partner_thickness_A": 9.4, "wire_atoms_in_a_full_layer": 16, "wire_atoms_added_at_the_interface": 0, "wires_outer_layers": [{"atoms": 16, "spacing_from_the_partners_first_layer_A": 2.2}], "pairs_across_the_interface": {"Ir-N": {"shortest_A": 3.36}, "Ir-Ti": {"shortest_A": 2.41, "within_3.61_A": {"pairs_per_nm2": 46.9, "mean_A": 2.88}}}, "work_of_separation_J_m2": 5.85, "work_of_parting_one_layer_within_the_wire_J_m2": 3.65, "found_by": "learned potentials' searches over translations and the number of the wire's atoms, with the lowest forms relaxed in r²SCAN. The orientation and termination were chosen, and the interface was kept sharp."}, "in_the_perfect_crystal": [{"form": "in place of Ir", "r²SCAN": {"site_without_the_guest": {"neighbours": "12 Ir at a mean 2.72 Å", "Voronoi_volume_A3": 14.2}, "guest_off_that_site_A": 0.6, "guest_to_neighbours_A": {"Ir": [2.34, 2.34, 2.34, 2.84, 2.84, 2.84, 2.84, 2.84, 2.84]}, "guest_Voronoi_volume_A3": 14.7, "largest_move_of_the_host_A": 0.09, "guest_Bader_charge_e": -0.31, "guest_Hirshfeld_moment_muB": 0.0}, "PBEsol": {"guest_Hirshfeld_moment_muB": 0.0}, "RPBE": {"guest_Hirshfeld_moment_muB": 0.0}}], "at_the_interface": [{"form": "in place of Ir, 0.6 Å from the plane", "such_places_per_nm2": 2.93, "r²SCAN": {"site_without_the_guest": {"neighbours": "1 Ti at a mean 2.41 Å and 9 Ir at a mean 2.70 Å", "Voronoi_volume_A3": 14.5}, "guest_off_that_site_A": 0.97, "guest_to_neighbours_A": {"Ti": [2.26, 2.56], "Ir": [2.27, 2.3], "N": [2.94]}, "guest_Voronoi_volume_A3": 15.1, "largest_move_of_the_host_A": 0.19, "guest_Bader_charge_e": -0.62, "guest_Hirshfeld_moment_muB": 0.0, "segregation_energy_eV": -1.63}, "PBEsol": {"guest_Hirshfeld_moment_muB": 0.0}, "RPBE": {"guest_Hirshfeld_moment_muB": 0.0}}, {"form": "in place of Ir, 0.6 Å from the plane", "such_places_per_nm2": 2.93, "r²SCAN": {"site_without_the_guest": {"neighbours": "1 Ti at a mean 2.43 Å and 9 Ir at a mean 2.73 Å", "Voronoi_volume_A3": 14.6}, "guest_off_that_site_A": 0.79, "guest_to_neighbours_A": {"Ir": [2.3, 2.33], "Ti": [2.3, 2.46], "N": [3.05, 3.5, 3.62]}, "guest_Voronoi_volume_A3": 15.0, "largest_move_of_the_host_A": 0.13, "guest_Bader_charge_e": -0.64, "guest_Hirshfeld_moment_muB": 0.0, "segregation_energy_eV": -1.56}}, {"form": "in place of Ir, 0.6 Å from the plane", "such_places_per_nm2": 2.93, "r²SCAN": {"site_without_the_guest": {"neighbours": "2 Ti at a mean 2.67 Å, 9 Ir at a mean 2.74 Å and 2 N at a mean 3.75 Å", "Voronoi_volume_A3": 14.7}, "guest_off_that_site_A": 0.88, "guest_to_neighbours_A": {"Ti": [2.32, 2.45, 2.77], "Ir": [2.33, 2.4], "N": [3.1, 3.37, 3.56]}, "guest_Voronoi_volume_A3": 15.3, "largest_move_of_the_host_A": 0.16, "guest_Bader_charge_e": -0.65, "guest_Hirshfeld_moment_muB": 0.0, "segregation_energy_eV": -1.44}}, {"form": "in place of Ir, 0.6 Å from the plane (the roomiest site)", "such_places_per_nm2": 2.93, "r²SCAN": {"site_without_the_guest": {"neighbours": "2 Ti at a mean 2.67 Å, 9 Ir at a mean 2.74 Å and 3 N at a mean 3.92 Å", "Voronoi_volume_A3": 14.8}, "guest_off_that_site_A": 0.64, "guest_to_neighbours_A": {"Ti": [2.33, 2.37, 2.71], "Ir": [2.4, 2.69, 2.83], "N": [2.89]}, "guest_Voronoi_volume_A3": 15.3, "largest_move_of_the_host_A": 0.14, "guest_Bader_charge_e": -0.65, "guest_Hirshfeld_moment_muB": 0.0, "segregation_energy_eV": -1.42}}, {"form": "in place of Ir, 0.5 Å from the plane", "such_places_per_nm2": 2.93, "r²SCAN": {"site_without_the_guest": {"neighbours": "3 Ti at a mean 2.77 Å, 9 Ir at a mean 2.74 Å and 3 N at a mean 3.76 Å", "Voronoi_volume_A3": 14.6}, "guest_off_that_site_A": 0.69, "guest_to_neighbours_A": {"Ti": [2.38, 2.43, 2.47], "Ir": [2.45, 2.47, 2.81], "N": [3.22, 3.22, 3.3]}, "guest_Voronoi_volume_A3": 15.2, "largest_move_of_the_host_A": 0.14, "guest_Bader_charge_e": -0.68, "guest_Hirshfeld_moment_muB": 0.0, "segregation_energy_eV": -1.37}}, {"form": "in place of Ir, 0.4 Å from the plane", "such_places_per_nm2": 0.98, "r²SCAN": {"site_without_the_guest": {"neighbours": "9 Ir at a mean 2.75 Å, 3 Ti at a mean 2.74 Å and 1 N at a mean 3.36 Å", "Voronoi_volume_A3": 14.7}, "guest_off_that_site_A": 0.62, "guest_to_neighbours_A": {"Ti": [2.34, 2.34, 2.35], "N": [2.76], "Ir": [2.84, 2.85, 2.86, 2.94, 2.95, 2.95, 3.32, 3.33, 3.33]}, "guest_Voronoi_volume_A3": 15.2, "largest_move_of_the_host_A": 0.11, "guest_Bader_charge_e": -0.69, "guest_Hirshfeld_moment_muB": 0.0, "segregation_energy_eV": -1.33}}, {"form": "in place of Ir, 3.4 Å from the plane (the tightest site)", "such_places_per_nm2": 0.98, "r²SCAN": {"site_without_the_guest": {"neighbours": "12 Ir at a mean 2.71 Å", "Voronoi_volume_A3": 14.0}, "guest_off_that_site_A": 0.49, "guest_to_neighbours_A": {"Ir": [2.36, 2.36, 2.37, 2.85, 2.86, 2.86, 2.87, 2.87, 2.88]}, "guest_Voronoi_volume_A3": 14.6, "largest_move_of_the_host_A": 0.09, "guest_Bader_charge_e": -0.35, "guest_Hirshfeld_moment_muB": 0.0, "segregation_energy_eV": -0.45}}], "lowest_form": {"segregation_energy_eV": {"r²SCAN": -1.63, "PBEsol": -1.62, "RPBE": -1.5}, "agreement": "The methods agree on the sign. In r²SCAN, PBEsol and RPBE the interface binds the guest. They span 0.13 eV, or 8% of the largest."}, "cohesion": {"method": "The cell is parted between its two materials by 13 Å of vacuum, with a dipole correction, and relaxed. The change in the work of separation is the guest's energy on the faces less that in its lowest form at the interface (Rice and Wang's measure), so a positive one strengthens it and a negative one embrittles it. This is ideal brittle parting, with no plasticity, and it matters only as far as the guest gathers there. r²SCAN relaxed 4 of the potential's forms on the faces. The two materials stay joined at the cell's second interface.", "lab_check": "This sort missed its lab check, of the sign of a guest's effect on adhesion. With the guest in the lowest form that counted on either face, r²SCAN (in some cases r²SCAN+rVV10) had the right sign in 12 of 13 cases where it lowers a measured adhesion, and in 6 of 11 where it raises one (3 of 11 before we found values on oxides' faces unsound, and stopped counting them). With the guest kept on the wire's face those were 9 of 13 and 9 of 11. Most of the measurements are loose, and a bare face can be far more reactive than a real one.", "doubts": ["Some of these results are doubtful; see the notes after them."], "with_the_guest_on_the_face_of_the_wire": {"form": "added, 1.9 Å beyond the outermost plane of the face of Ir", "r²SCAN": {"guest_to_neighbours_A": {"Ir": [2.48, 2.49, 2.49]}, "largest_move_of_the_host_A": 0.06, "guest_Bader_charge_e": -0.37, "guest_Hirshfeld_moment_muB": 0.0, "change_in_work_function_eV": -0.19, "segregation_energy_eV": -6.28}, "PBEsol": {"guest_Hirshfeld_moment_muB": 0.0}, "RPBE": {"guest_Hirshfeld_moment_muB": 0.0}, "change_in_work_of_separation_eV_per_guest": {"r²SCAN": -4.64, "PBEsol": -4.39, "RPBE": -4.42}, "at_this_coverage": {"r²SCAN": {"J_m2": -0.73, "percent_of_the_clean_work": -12.4}}, "agreement": "The methods agree on the sign. In r²SCAN, PBEsol and RPBE it lowers the work of this parting, which isn't the easiest. They span 0.25 eV, or 5% of the largest."}, "with_the_guest_on_the_face_of_the_other_material": {"form": "added, 1.8 Å beyond the outermost plane of the face of TiN", "r²SCAN": {"guest_to_neighbours_A": {"Ti": [2.51, 2.51, 2.51], "N": [3.36, 3.36, 3.36]}, "largest_move_of_the_host_A": 0.03, "guest_Bader_charge_e": -0.81, "guest_Hirshfeld_moment_muB": 0.08, "change_in_work_function_eV": -0.09, "segregation_energy_eV": -8.39}, "PBEsol": {"guest_Hirshfeld_moment_muB": 0.07}, "RPBE": {"guest_Hirshfeld_moment_muB": 0.07}, "change_in_work_of_separation_eV_per_guest": {"r²SCAN": -6.75, "PBEsol": -6.46, "RPBE": -6.54}, "at_this_coverage": {"r²SCAN": {"J_m2": -1.06, "percent_of_the_clean_work": -18.0}}, "agreement": "The methods agree on the sign. In r²SCAN, PBEsol and RPBE it lowers the work of separation of the interface. They span 0.29 eV, or 4% of the largest."}, "notes_on_the_results": {"doubts": ["In r²SCAN, PBEsol and RPBE, on the faces, the cell without the guest is magnetic, and the guest can change its moments.", "The clean Ir parts more easily within itself, so this isn't where the joint would break, and its own atoms may also gain by staying on the other face."]}}, "structure": {"about": "The lowest form at the interface, relaxed in r²SCAN, in Å, from the guest outwards. The interface is normal to z.", "cell": [[10.875, 0.0, 0.0], [-5.437, 9.418, 0.0], [5.437, -3.139, 22.777]], "atoms": "Cl 0.00 0.00 0.00; Ti 1.25 0.78 1.71; Ir -2.11 0.56 -0.60; Ir -0.67 -2.13 -0.53; Ti -1.83 -0.19 1.78; Ti 0.34 -2.27 1.76; Ir -0.57 2.79 -0.62; N -0.12 -0.56 2.89; Ir 2.12 -2.08 -0.49; Ir -0.63 1.17 -2.79; Ir 0.74 -1.22 -2.75; Ir 3.38 0.32 -0.47; Ir 2.12 2.66 -0.51; Ti -1.10 2.85 1.75; Ir -1.99 -1.16 -2.73; Ir 2.09 1.11 -2.75; N 0.64 2.38 2.85; Ir -3.35 -1.90 -0.44; Ti 3.22 -1.48 1.72; N -2.27 1.57 2.86; N 2.78 0.19 2.91; Ti -0.57 1.13 4.05; Ti -2.66 -3.01 1.72; Ir -3.30 2.85 -0.48; Ir 0.71 -4.34 -0.40; Ti 1.90 3.61 1.72; N 1.96 -2.73 2.91; N -3.10 -1.31 2.91; Ti 1.51 -1.03 4.09; Ir 0.80 3.50 -2.76; Ir -3.38 1.20 -2.79; Ir -0.63 -3.57 -2.75; Ir 3.45 -1.21 -2.72; N -0.98 -3.45 2.88; Ti 4.05 1.42 1.71; Ti -1.42 -1.78 4.11; Ti -3.96 2.03 1.72; Ir -4.75 0.43 -0.46; Ir -1.98 -4.39 -0.41; Ir -1.95 3.54 -2.78; Ir 2.12 -3.56 -2.75; Ir -0.62 -0.42 -4.95; Ti 2.34 1.89 4.09; Ir 4.83 -1.97 -0.42; Ti 2.29 -4.42 1.72; Ir 0.75 1.93 -4.96; Ir 2.10 -0.43 -4.95; Ti -3.52 0.40 4.08; N 1.08 0.66 5.31; N 3.58 3.10 2.88; Ir -3.34 -3.53 -2.73; Ir -4.71 -1.18 -2.74; Ir 3.54 -4.34 -0.47; N -1.84 -0.07 5.31; Ir -1.98 1.96 -4.97; Ir 0.74 -2.79 -4.96; Ti 0.68 -3.95 4.11; Ti 0.24 4.04 4.08; N 0.26 -2.24 5.32; Ti -2.69 3.29 4.09; Ir -3.35 -0.40 -4.95; N 4.84 -2.00 2.93; Ir -1.97 -2.76 -4.95; N -5.21 0.87 2.91; Ti 4.42 -0.31 4.10; N -1.01 2.82 5.31; Ti 3.60 -3.22 4.09; Ir 3.46 1.93 -4.96; N 3.17 -1.52 5.35; Ti 6.11 -0.85 1.73; N -4.36 3.75 2.88; Ir -4.69 3.53 -2.74; Ti -0.17 -0.55 6.56; Ir -0.59 4.30 -4.96; Ti 5.22 -3.66 1.72; Ir 4.85 -3.54 -2.75; Ir -6.04 2.74 -0.43; Ir 3.47 -2.77 -4.95; N -2.68 -2.96 5.34; N 1.91 3.57 5.32; Ir -6.08 1.14 -2.73; N 3.99 1.38 5.33; Ir 2.12 4.30 -4.96; Ir 4.81 -0.42 -4.95; N 3.99 -4.89 2.89; N -3.95 2.09 5.32; Ti 0.65 2.36 6.56; Ti 2.74 0.17 6.57; Ir -4.71 1.95 -4.97; Ti -2.27 1.62 6.56; Ir 0.75 0.35 -7.15; N 2.34 -4.43 5.33; Ir -3.33 4.30 -4.97; Ti 1.92 -2.74 6.57; Ti -3.10 -1.26 6.58; Ti -5.62 2.58 4.10; N -0.59 -5.14 5.33; Ir -1.98 0.37 -7.16; Ti -1.00 -3.44 6.55; Ir -0.63 -1.99 -7.17; Ti -6.02 4.27 1.75; Ir 6.25 -4.35 -0.47; Ir -0.60 2.73 -7.16; Ir 2.11 -1.99 -7.18; N -0.60 1.14 7.72; Ir 2.12 2.71 -7.17; N 1.47 -1.04 7.75; Ir 3.48 0.35 -7.17; N -1.41 -1.72 7.74; Ti 3.58 3.08 6.55; Ti 6.52 -2.47 4.09; N 6.09 -0.79 5.35; Ir -3.34 -1.99 -7.17; N 2.29 1.87 7.74; Ir -3.32 2.74 -7.16; N 5.27 -3.69 5.34; Ir 6.19 -2.76 -4.95; Ti 4.84 -2.00 6.61; N -3.52 0.45 7.75; N 6.92 -4.14 2.90; Ir -4.69 0.37 -7.18; Ir -7.40 3.48 -2.73; Ti 5.66 0.91 6.57; Ti -4.36 3.78 6.55; N 0.68 -3.95 7.77; Ir 0.75 5.08 -7.17; N -2.67 3.28 7.74; Ir 4.83 -1.99 -7.18; Ir -6.05 4.29 -4.97; N 4.37 -0.32 7.81; Ti 1.03 0.63 8.93; Ir -1.96 5.09 -7.17; Ti -1.85 -0.01 8.93; Ti 4.02 -4.90 6.58; N 3.63 -3.24 7.81; Ti 0.21 -2.28 8.94; Ti -0.97 2.80 8.93; Ir -0.60 1.15 -9.33; Ir 0.72 -1.23 -9.37; Ti 3.06 -1.60 8.92; Ir -2.01 -1.21 -9.36; Ir 2.14 1.11 -9.36; Ir -6.05 2.72 -7.18; Ti 3.94 1.39 8.92; N -5.65 2.59 7.77; Ir -4.69 5.09 -7.17; Ti -3.96 2.16 8.94; Ir -3.33 1.19 -9.37; Ir 0.80 3.48 -9.37; Ir 3.46 -1.23 -9.40; Ir -1.95 3.54 -9.36; Ti 2.36 -4.47 8.92; Ti -0.60 -5.13 8.91; Ti 6.95 -4.16 6.56; N 6.53 -2.42 7.81; Ir -4.70 -1.19 -9.40; Ti 8.61 -4.64 4.10; Ti 6.07 -0.65 8.92; N 5.70 -5.39 7.75; Ir -4.68 3.53 -9.39; Ti 5.39 -3.73 8.92; Ir -0.58 5.86 -9.40; Ir -0.60 1.14 11.07; Ir 0.81 -1.15 11.11; Ir -6.03 1.16 -9.40; Ir -1.94 -1.27 11.11; Ir 2.17 1.19 11.11; Ir -7.41 5.07 -7.18; Ir -3.34 5.86 -9.40; Ir -3.29 1.07 11.11; Ir -0.63 -3.58 11.07; Ir 2.08 -3.48 11.12; Ir 3.54 -1.16 11.25; Ir 4.93 1.14 11.12; Ir -7.38 3.49 -9.39; Ti 8.23 -2.90 8.92; N 8.62 -4.62 7.77; Ir 0.76 -5.88 11.07; Ir -6.06 5.85 -9.39; Ir 4.77 -3.54 11.25; Ir 6.21 -1.29 11.25; Ti 7.40 -5.87 8.94; Ir 3.42 -5.90 11.11; Ir 7.51 -3.64 11.12; Ir 6.13 -5.90 11.11; Ir -8.75 5.85 -9.40; Ir 8.95 -5.94 11.07"}, "run_times": ["relaxations with the learned potential PET-MAD, which propose the guest's sites, 3 runs (108 to 187 atoms): 163 to 346 s each on 16 vCPUs (AMD EPYC, Intel Xeon).", "r²SCAN relaxation, 3 runs (108 to 109 atoms): 135 to 346 s each on 8 vCPUs (AMD EPYC).", "r²SCAN single point, with a search for lower electronic states, in the DFT code, 6 runs (108 to 187 atoms): 302 to 2,528 s each on 16 vCPUs (AMD EPYC, Intel Xeon).", "r²SCAN single point, with a search for lower electronic states, in the DFT code, 2 runs (108 to 187 atoms): 48 to 178 s each on one H100.", "PBEsol stresses of the perfect crystal, for its lattice, in the DFT code (1 atoms): 5 s on 16 vCPUs (AMD EPYC).", "PBEsol single point, with a search for lower electronic states, in the DFT code, 7 runs (108 to 188 atoms): 21 to 77 s each on one H200.", "RPBE stresses of the perfect crystal, for its lattice, in the DFT code (1 atoms): 5 s on 16 vCPUs (AMD EPYC).", "RPBE single point, with a search for lower electronic states, in the DFT code, 7 runs (108 to 188 atoms): 21 to 76 s each on one H200.", "r²SCAN relaxation, 4 runs (187 to 188 atoms): 16 to 69 s each on one H200.", "r²SCAN relaxation, 9 runs (187 to 188 atoms): 322 to 634 s each on 16 vCPUs (AMD EPYC, Intel Xeon).", "r²SCAN single point, with a search for lower electronic states, in the DFT code, 5 runs (187 to 188 atoms): 123 to 133 s each on one H200.", "r²SCAN single point, with a search for lower electronic states, in the DFT code, in which at least one calculation stopped for want of memory, 2 runs (187 atoms): 2,457 to 2,461 s each on 16 vCPUs (AMD EPYC).", "r²SCAN relaxation, 3 runs (187 to 188 atoms): 1,628 to 4,092 s each on 32 vCPUs (Intel Xeon).", "r²SCAN single point, with a search for lower electronic states, in the DFT code, 2 runs (188 atoms): 3,596 to 4,914 s each on 60 vCPUs (AMD EPYC, Intel Xeon).", "PBEsol single point, with a search for lower electronic states, in the DFT code (188 atoms): 63 s on one H100.", "RPBE single point, with a search for lower electronic states, in the DFT code (188 atoms): 57 s on one H100."]}